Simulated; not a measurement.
{"formula": "BiCuO(AsO4)", "space_group": "P-1", "property": "band gap and magnetic moments under pressure", "method": {"name": "r²SCAN, from cells of slightly less and more volume with the shape and atoms relaxed, at 0 K", "program": "dft", "known_error": "In our tests of r²SCAN on nine mostly stiff crystals without moments, the gap's dE/d ln V was on average 1.0 eV from the measured one and its dE/dP 7 meV per GPa, though a soft crystal's error per GPa can be many times that, and those tests say nothing of a magnet's slopes."}, "notes": ["The slopes leave out spin–orbit coupling, which can change them.", "The remaining notes are on the crystal's structure and ground state.", "r²SCAN binds monovalent Cu in oxides too weakly against divalent Cu and the metal, by about 0.1 eV for each Cu atom in our test against measurement. So it makes Cu₂O unstable against CuO and Cu, though the real one is stable.", "r²SCAN can choose the wrong magnetic order, or give one to a crystal that really has none."], "caution": "The crystal's structure or ground state is in some doubt; see the notes after the results.", "structure": {"cell": {"a": 5.139, "b": 6.821, "c": 7.382, "alpha": 112.71, "beta": 98.39, "gamma": 105.97}, "sites": [["Bi", "2i", 0.0977, 0.027, 0.2592], ["Cu", "2i", 0.3317, 0.7448, 0.8778], ["As", "2i", 0.3486, 0.6064, 0.3064], ["O", "2i", 0.079, 0.37, 0.2671], ["O", "2i", 0.2339, 0.7222, 0.1607], ["O", "2i", 0.2767, 0.0422, 0.0193], ["O", "2i", 0.3655, 0.4489, 0.7489], ["O", "2i", 0.442, 0.7931, 0.5589]], "relaxed_in": "r²SCAN", "starting_structure": "a calculated one from the Open Quantum Materials Database"}, "values": {"gap_slope_with_pressure_meV_per_GPa": -83.5, "gap_slope_with_log_volume_eV": 3.41, "least_direct_gap_slope_with_log_volume_eV": 3.86, "log_moment_slope_with_log_volume": 0.0, "hydrostatic_bulk_modulus_GPa": 40.8}, "ground_state": {"method": "r²SCAN", "program": "dft", "energy_above_hull_meV_per_atom": 35, "band_gap_eV": 1.48, "band_gap_with_spin_orbit_eV": 1.45, "magnetic_order": "antiferromagnetic"}, "notes_on_the_results": {"notes": ["With 2% less and more volume (steps of 0.02 in ln V), and the shape and atoms relaxed, in the same magnetic order, the pressure changes by +0.89 and −0.74 GPa, which is a bulk modulus of 40.8 GPa. Each 1% of volume changes a by 0.26%, b by 0.18% and c by 0.63%, and the angles too.", "The r²SCAN gap changes by −71 meV when squeezed and by +65 meV when stretched, so dE/d ln V is 3.41 eV and dE/dP is −83.5 meV per GPa.", "The least direct gap changes by −81 meV when squeezed and by +73 meV when stretched, so its dE/d ln V is 3.86 eV and its dE/dP is −94.7 meV per GPa.", "The integral of the spin density's size, which is 0.12 μB per atom, changes by −0.01% when squeezed and by −0.01% when stretched, so d ln m/d ln V is 0.00.", "The remaining notes are on the crystal's structure and ground state.", "Without a U, the gap in r²SCAN of a compound with moments on an open d shell can be several times too narrow."]}, "run_times": {"this_property": ["r²SCAN relaxation in a fixed cell, 9 runs (32 atoms, 112 k-points, spin-polarised): from 41 s (3 steps) to 4.8 min (6 steps) on 16 vCPUs, summing to 21 min.", "r²SCAN single point with band energies, 3 runs (32 atoms, 112 k-points, bands at 72 k-points, spin-polarised): 49 to 61 s each on 16 vCPUs, summing to 2.8 min.", "Together these used 6.5 vCPU-hours."]}}